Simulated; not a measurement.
{"series": "Ions by the loss of Et from GeHₙEt, in the gas", "what_changes": "the number of H ligands, n", "about": "These values are gathered from the members' own records, and the series may have further members that aren't given here. A pair of members is compared in the methods that have both. The methods disagree on it if two put it in opposite orders, each by more than any stated margin, and it's otherwise too close to tell if one is within that margin. Signs are counted likewise. A percentage is null where the mean size is within the margin. Agreement between methods doesn't show that they're right.", "quantities": [{"quantity": "the threshold at 0 K of dissociative attachment, with the electron on what is lost, in eV", "methods_and_checks": ["A threshold is the least energy that an electron has to bring for the parts at rest, with no barrier or resonance calculated, and a negative one means that the step gives out energy. Single points in PySCF, in a triple-zeta basis with diffuse functions (quadruple zeta for CCSD(T)), on ωB97X-D3(BJ) structures, with a shared spin–orbit shift and, unless the value is vertical, zero-point energy. A member may never have been made. Each ion has the lowest form that any start reached. Other isomers weren't searched for, and may lie lower. Thresholds of attachment aren't checked against measurements."], "members": [{"member": "e⁻ + GeEt → Ge + C2H5⁻", "note": "One determinant may give only part of the spin–orbit lowering of the free Ge, so thresholds that produce it may be too high.", "ωB97M-V": 2.67, "PBE0-D3(BJ)": 2.79, "r²SCAN-D4": 2.74, "B2GP-PLYP-D3(BJ)": 2.76, "CCSD(T)": 2.64}, {"member": "e⁻ + GeHEt → GeH + C2H5⁻", "ωB97M-V": 2.76, "PBE0-D3(BJ)": 2.85, "r²SCAN-D4": 2.76, "B2GP-PLYP-D3(BJ)": 2.85, "CCSD(T)": 2.77}, {"member": "e⁻ + GeH2Et → GeH2 + C2H5⁻", "ωB97M-V": 2.17, "PBE0-D3(BJ)": 2.44, "r²SCAN-D4": 2.45, "B2GP-PLYP-D3(BJ)": 2.36, "CCSD(T)": 2.23}, {"member": "e⁻ + GeH3Et → GeH3 + C2H5⁻", "ωB97M-V": 3.38, "PBE0-D3(BJ)": 3.44, "r²SCAN-D4": 3.32, "B2GP-PLYP-D3(BJ)": 3.49, "CCSD(T)": 3.41}], "agreement": {"margin": 0.05, "all methods": {"on_each_member's_sign": {"agree": 4, "disagree": 0}, "on_each_pair's_order": {"agree": 5, "disagree": 0, "too_close_to_tell": 1}}, "PBE0-D3(BJ) against ωB97M-V": {"on_each_member's_sign": {"agree": 4, "disagree": 0}, "on_each_pair's_order": {"agree": 6, "disagree": 0}, "mean_difference": 0.135, "mean_absolute_difference_as_percent_of_the_mean_size": 4.9, "mean_absolute_difference_in_changes_between_members_as_percent_of_their_mean_size": 17.7}, "r²SCAN-D4 against ωB97M-V": {"on_each_member's_sign": {"agree": 4, "disagree": 0}, "on_each_pair's_order": {"agree": 5, "disagree": 0, "too_close_to_tell": 1}, "mean_difference": 0.0725, "mean_absolute_difference_as_percent_of_the_mean_size": 3.7, "mean_absolute_difference_in_changes_between_members_as_percent_of_their_mean_size": 29.3}, "B2GP-PLYP-D3(BJ) against ωB97M-V": {"on_each_member's_sign": {"agree": 4, "disagree": 0}, "on_each_pair's_order": {"agree": 6, "disagree": 0}, "mean_difference": 0.12, "mean_absolute_difference_as_percent_of_the_mean_size": 4.4, "mean_absolute_difference_in_changes_between_members_as_percent_of_their_mean_size": 8.6}, "CCSD(T) against ωB97M-V": {"on_each_member's_sign": {"agree": 4, "disagree": 0}, "on_each_pair's_order": {"agree": 6, "disagree": 0}, "mean_difference": 0.0175, "mean_absolute_difference_as_percent_of_the_mean_size": 1.2, "mean_absolute_difference_in_changes_between_members_as_percent_of_their_mean_size": 7.8}}}, {"quantity": "the threshold at 0 K of dissociative ionisation, in eV", "methods_and_checks": ["A threshold is the least energy that an electron has to bring for the parts at rest, with no barrier or resonance calculated, and a negative one means that the step gives out energy. Single points in PySCF, in a triple-zeta basis with diffuse functions (quadruple zeta for CCSD(T)), on ωB97X-D3(BJ) structures, with a shared spin–orbit shift and, unless the value is vertical, zero-point energy. A member may never have been made. Each ion has the lowest form that any start reached. Other isomers weren't searched for, and may lie lower. The check that follows covers only the members that are marked as within it. On 16 measured thresholds of dissociative ionisation (of halomethanes, three hydrides and three carbonyls), ωB97M-V is off by a mean of 0.25 eV (2.1%), which passes the limit of 3% that was set beforehand, as do its trends."], "members": [{"member": "e⁻ + GeEt → Ge⁺ + C2H5 + 2 e⁻", "ωB97M-V": 10.08, "PBE0-D3(BJ)": 10.23, "r²SCAN-D4": 10.25, "B2GP-PLYP-D3(BJ)": 10.14, "CCSD(T)": 10.21}, {"member": "e⁻ + GeHEt → GeH⁺ + C2H5 + 2 e⁻", "ωB97M-V": 10.2, "PBE0-D3(BJ)": 10.3, "r²SCAN-D4": 10.32, "B2GP-PLYP-D3(BJ)": 10.24, "CCSD(T)": 10.31}, {"member": "e⁻ + GeH2Et → GeH2⁺ (as loosely held pieces) + C2H5 + 2 e⁻", "note": "GeH2⁺ has 2 stretched or broken Ge–H bonds (2.19 Å) and 1 new H–H contact at a bonding distance (0.77 Å). Without the long bonds, its pieces are Ge (Hirshfeld charge +0.82) and H2 (Hirshfeld charge +0.18). So this value isn't comparable with an intact ion's.", "ωB97M-V": 10.67, "PBE0-D3(BJ)": 10.85, "r²SCAN-D4": 10.91, "B2GP-PLYP-D3(BJ)": 10.77, "CCSD(T)": 10.9}, {"member": "e⁻ + GeH3Et → GeH3⁺ + C2H5 + 2 e⁻", "ωB97M-V": 11.03, "PBE0-D3(BJ)": 11.07, "r²SCAN-D4": 11.03, "B2GP-PLYP-D3(BJ)": 11.05, "CCSD(T)": 11.16}], "agreement": {"margin": 0.05, "all methods": {"on_each_member's_sign": {"agree": 4, "disagree": 0}, "on_each_pair's_order": {"agree": 6, "disagree": 0}}, "PBE0-D3(BJ) against ωB97M-V": {"on_each_member's_sign": {"agree": 4, "disagree": 0}, "on_each_pair's_order": {"agree": 6, "disagree": 0}, "mean_difference": 0.118, "mean_absolute_difference_as_percent_of_the_mean_size": 1.1, "mean_absolute_difference_in_changes_between_members_as_percent_of_their_mean_size": 14.2}, "r²SCAN-D4 against ωB97M-V": {"on_each_member's_sign": {"agree": 4, "disagree": 0}, "on_each_pair's_order": {"agree": 6, "disagree": 0}, "mean_difference": 0.133, "mean_absolute_difference_as_percent_of_the_mean_size": 1.3, "mean_absolute_difference_in_changes_between_members_as_percent_of_their_mean_size": 23.2}, "B2GP-PLYP-D3(BJ) against ωB97M-V": {"on_each_member's_sign": {"agree": 4, "disagree": 0}, "on_each_pair's_order": {"agree": 6, "disagree": 0}, "mean_difference": 0.055, "mean_absolute_difference_as_percent_of_the_mean_size": 0.5, "mean_absolute_difference_in_changes_between_members_as_percent_of_their_mean_size": 7.8}, "CCSD(T) against ωB97M-V": {"on_each_member's_sign": {"agree": 4, "disagree": 0}, "on_each_pair's_order": {"agree": 6, "disagree": 0}, "mean_difference": 0.15, "mean_absolute_difference_as_percent_of_the_mean_size": 1.4, "mean_absolute_difference_in_changes_between_members_as_percent_of_their_mean_size": 10.8}}}, {"quantity": "the threshold at 0 K of dissociative attachment, with the electron on what remains, in eV", "methods_and_checks": ["A threshold is the least energy that an electron has to bring for the parts at rest, with no barrier or resonance calculated, and a negative one means that the step gives out energy. Single points in PySCF, in a triple-zeta basis with diffuse functions (quadruple zeta for CCSD(T)), on ωB97X-D3(BJ) structures, with a shared spin–orbit shift and, unless the value is vertical, zero-point energy. A member may never have been made. Each ion has the lowest form that any start reached. Other isomers weren't searched for, and may lie lower. Thresholds of attachment aren't checked against measurements."], "members": [{"member": "e⁻ + GeEt → Ge⁻ + C2H5", "ωB97M-V": 1.27, "PBE0-D3(BJ)": 1.09, "r²SCAN-D4": 0.86, "B2GP-PLYP-D3(BJ)": 1.26, "CCSD(T)": 1.14}, {"member": "e⁻ + GeHEt → GeH⁻ + C2H5", "ωB97M-V": 1.46, "PBE0-D3(BJ)": 1.24, "r²SCAN-D4": 0.98, "B2GP-PLYP-D3(BJ)": 1.43, "CCSD(T)": 1.39}, {"member": "e⁻ + GeH2Et → GeH2⁻ + C2H5", "ωB97M-V": 0.92, "PBE0-D3(BJ)": 0.89, "r²SCAN-D4": 0.71, "B2GP-PLYP-D3(BJ)": 1.0, "CCSD(T)": 0.95}, {"member": "e⁻ + GeH3Et → GeH3⁻ + C2H5", "ωB97M-V": 1.51, "PBE0-D3(BJ)": 1.48, "r²SCAN-D4": 1.3, "B2GP-PLYP-D3(BJ)": 1.62, "CCSD(T)": 1.58}], "agreement": {"margin": 0.05, "all methods": {"on_each_member's_sign": {"agree": 4, "disagree": 0}, "on_each_pair's_order": {"agree": 5, "disagree": 0, "too_close_to_tell": 1}}, "PBE0-D3(BJ) against ωB97M-V": {"on_each_member's_sign": {"agree": 4, "disagree": 0}, "on_each_pair's_order": {"agree": 5, "disagree": 0, "too_close_to_tell": 1}, "mean_difference": -0.115, "mean_absolute_difference_as_percent_of_the_mean_size": 8.9, "mean_absolute_difference_in_changes_between_members_as_percent_of_their_mean_size": 36.7}, "r²SCAN-D4 against ωB97M-V": {"on_each_member's_sign": {"agree": 4, "disagree": 0}, "on_each_pair's_order": {"agree": 5, "disagree": 0, "too_close_to_tell": 1}, "mean_difference": -0.328, "mean_absolute_difference_as_percent_of_the_mean_size": 25.4, "mean_absolute_difference_in_changes_between_members_as_percent_of_their_mean_size": 51.5}, "B2GP-PLYP-D3(BJ) against ωB97M-V": {"on_each_member's_sign": {"agree": 4, "disagree": 0}, "on_each_pair's_order": {"agree": 5, "disagree": 0, "too_close_to_tell": 1}, "mean_difference": 0.0375, "mean_absolute_difference_as_percent_of_the_mean_size": 4.5, "mean_absolute_difference_in_changes_between_members_as_percent_of_their_mean_size": 26.0}, "CCSD(T) against ωB97M-V": {"on_each_member's_sign": {"agree": 4, "disagree": 0}, "on_each_pair's_order": {"agree": 5, "disagree": 0, "too_close_to_tell": 1}, "mean_difference": -0.025, "mean_absolute_difference_as_percent_of_the_mean_size": 5.8, "mean_absolute_difference_in_changes_between_members_as_percent_of_their_mean_size": 35.7}}}]}